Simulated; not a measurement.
{"formula": "La2NiSn3", "space_group": "Pmm2", "property": "plasma frequency and Fermi velocity", "method": {"name": "r²SCAN", "program": "The DFT code and BoltzTraP2 26.3.1", "known_error": "In our tests on 28 metals, its plasma frequencies missed the measured ones by 13% in the median and were mostly too high, most of all in the magnets Fe and FeSn, at 1.7 and 2.6 times the measured."}, "notes": ["BoltzTraP2 interpolated the bands from 544 irreducible k-points. The sums over the Fermi surface are at 300 K, without spin–orbit coupling. The plasma frequency is Drude's, unscreened. All electrons are taken to have one mean free path λ, which isn't calculated. Correlations that make electrons heavier are left out."], "structure": {"cell": {"a": 4.483, "b": 4.618, "c": 7.866}, "sites": [["La", "1a", 0, 0, 0], ["La", "1b", 0, 0.5, 0.483], ["Ni", "1c", 0.5, 0, 0.2919], ["Sn", "1c", 0.5, 0, 0.6079], ["Sn", "1d", 0.5, 0.5, 0.1784], ["Sn", "1d", 0.5, 0.5, 0.8184]], "relaxed_in": "r²SCAN", "starting_structure": "a calculated one from the Alexandria database"}, "values": {"plasma_frequency_eV": 2.06, "rms_fermi_velocity_1e5_m_per_s": 3.19, "resistivity_times_mean_free_path_1e-16_ohm_m2": 41.0, "lowest_plasma_frequency_eV": 2.02, "highest_plasma_frequency_eV": 2.12, "resistivity_times_mean_free_path_along_best_axis_1e-16_ohm_m2": 35.3, "resistivity_times_mean_free_path_along_worst_axis_1e-16_ohm_m2": 47.4}, "ground_state": {"method": "r²SCAN", "program": "dft", "energy_above_hull_meV_per_atom": 82, "magnetic_order": "none"}, "notes_on_the_results": {"notes": ["The plasma frequency is 2.12 eV along a, 2.04 along b and 2.02 along c, with a root mean square of 2.06. On their own k-mesh, these sums have 0.43 states per eV and atom at the Fermi level.", "The resistivity times λ is 35.3 × 10⁻¹⁶ Ω m² along a, 42.1 along b and 47.4 along c, with a harmonic mean of 41.0."]}, "run_times": {"this_property": ["r²SCAN single point with band energies (6 atoms, 280 k-points, bands at 90 k-points): 41 s on 4 vCPUs (Intel Xeon).", "r²SCAN single point with band energies, 4 runs (6 atoms, 280 k-points): from 15 s (bands at 219 k-points) to 22 s (bands at 320 k-points) on 16 vCPUs (Intel Xeon), summing to 75 s.", "BoltzTraP2, band interpolation and Boltzmann transport, 3 runs (6 atoms, 4 bands): from 2 s (90 irreducible k-points) to 3 s (544 irreducible k-points) on 4 vCPUs (AMD EPYC), summing to 7 s.", "Together these used 23 vCPU-minutes."]}}